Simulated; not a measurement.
{"formula": "AlAs", "space_group": "F-43m", "property": "the electronic and static permittivities, Born charges and optical vibrations at Γ", "method": {"name": "the dielectric response, starting from the crystal as relaxed in r²SCANh", "program": "our DFT code", "run_in": "r²SCANh", "by_quantity": ["birefringence: r²SCANh, of the electrons alone, at long wavelengths; in size", "refractive index: r²SCANh, of the electrons alone, at long wavelengths"], "in_general": "Perturbation theory gives the electronic permittivity and, except in most magnets, the Born charges. Where it can't take the ground state's functional, another stands in. Harmonic vibrations give the ions' part. Against measurements, r²SCAN's electronic permittivity was typically 5% off (HSE06's 2%), at worst 31% high or 66% low, and the top frequency 3%. Across 120 crystals, r²SCAN's static permittivity was typically 4% off below 20, and 21% above. Our DFT code gives the electrons' response and force constants. A repeat uses VASP. Our own scripts take slopes where runs give only forces or Berry phases, impose symmetry and sum rules, find the modes, and apply Gonze and Lee's formulas.", "caveats": ["Our DFT code calculated the response to a field and the vibrations at Γ by perturbation theory in r²SCANh, for the relaxed crystal. The field's k-mesh was a little too coarse. So the response is corrected by two thirds of the change that r²SCAN shows from that mesh to a converged one, since HSE06's electronic permittivity changed by about that share in our tests."]}, "values": {"electronic_permittivity": 7.89, "static_permittivity": 9.9, "refractive_index": 2.809, "birefringence": 0, "lowest_optical_vibration_at_Γ_in_cm⁻¹": 361, "highest_vibration_at_Γ_without_the_longitudinal_shift_in_cm⁻¹": 361, "highest_vibration_at_Γ_with_the_longitudinal_shift_in_cm⁻¹": 404}, "structure": {"cell": {"a": 5.67}, "sites": [["Al", "4a", 0, 0, 0], ["As", "4c", 0.25, 0.25, 0.25]], "relaxed_in": "r²SCANh", "starting_structure": "a measured one from the Crystallography Open Database"}, "notes_on_the_results": {"notes": ["Our DFT code calculated the response to a field and the vibrations at Γ by perturbation theory in r²SCANh, for the relaxed crystal. The field's k-mesh was a little too coarse. So the response is corrected by two thirds of the change that r²SCAN shows from that mesh to a converged one, since HSE06's electronic permittivity changed by about that share in our tests. Uncorrected, its mean is 7.76.", "Electronic permittivity ε∞, with the ions held: 7.89. Well below the gap and above the vibrations, the mean gives a refractive index of 2.809.", "Born charges in e, as means over directions: Al +2.18, As −2.18.", "Static permittivity, with the ions free and the cell held: 9.87. The ions' part comes from the vibration at 361 cm⁻¹, whose kinetic energy is 74% Al and 26% As.", "Optical vibrations at Γ, without the longitudinal shift, in cm⁻¹: 361* (×3). Those marked * are infrared-active. With the field that a long polar wave brings, the highest frequency in any direction is 404 cm⁻¹."]}, "run_times": {"this_calculation": ["Our DFT code, r²SCANh DFPT Γ-point phonons with their ground state (2 atoms, 7×7×7 k-mesh): 51 s on 16 vCPUs (Intel Xeon).", "Our DFT code, r²SCANh single point (2 atoms, 5×5×5 k-mesh): 3 s on 16 vCPUs (Intel Xeon).", "Our DFT code, r²SCANh DFPT permittivity and Born charges with their ground state, 2 runs (2 atoms): 8 s (5×5×5 k-mesh) and 19 s (7×7×7 k-mesh) on 16 vCPUs (Intel Xeon).", "Our DFT code, r²SCAN DFPT permittivity and Born charges with their ground state, 2 runs (2 atoms, 7×7×7 k-mesh): 5 s and 13 s (8×8×8 k-mesh for the field's response in a reduced basis) on 4 vCPUs (Intel Xeon).", "Together these used 23 vCPU-minutes."]}}